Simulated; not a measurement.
{"formula": "La2Fe5Si4", "space_group": "Fmmm", "property": "magnetic ground state among collinear orders", "method": {"name": "r²SCAN", "program": "dft", "known_error": "On metals of V to Ni other than oxides and halides in our tests, it told rightly whether a magnet has a net moment or is an antiferromagnet in 82 of 96, made strong magnets' net moments 14% too large on average, and gave moments to 13 of 22 that have no magnetic order. Its competing phases and elements may have used any of our builds. Put on one zero, their energies agreed within 0.13 meV per atom in nine of ten, but about one magnetic run in fifty ended in another state."}, "notes": ["The moments are spins alone, and a site's is that within a sphere whose radius is about 0.4 of its atom's shortest bond.", "A label such as Fe1 counts that element's sites, in the structure's order.", "Moments that are too large can reverse the polarisation's sign, as they do in iron.", "r²SCAN puts the magnetic metals Cr, Fe and Co too low in energy beside many of their compounds, so one that has been made can seem unstable, most of all where that element is among its competing phases.", "In our tests r²SCAN made most magnetic metals' net moments too large, a few by over half. A weak moment can be several times too large, and even a large one may not be real."], "caution": "Some of these results are doubtful; see the notes after them.", "values": {"magnetic_order": "ferrimagnetic", "kind_of_order_is_decided_in_this_method": true, "net_moment_μB_per_formula_unit": 2.36, "magnetisation_T": 0.15, "site_moments_μB": {"La": -0.07, "Fe1": 2.18, "Fe2": 2.68, "Fe3": -2.22}, "spin_polarisation_at_fermi_level_percent": -11, "list_of_orders": [{"order": "the ground state's order (spins opposed in none of the Fe2–Fe2 pairs at 2.80 Å, none of the Fe1–Fe2 pairs at 2.81 Å and all of the Fe2–Fe3 pairs at 3.37 Å)", "energy_meV_per_magnetic_atom": -56}, {"order": "spins opposed in all of the Fe2–Fe2 pairs at 2.80 Å, half of the Fe1–Fe2 pairs at 2.81 Å and none of the Fe2–Fe3 pairs at 3.37 Å", "energy_meV_per_magnetic_atom": -1.8}, {"order": "parallel spins", "energy_meV_per_magnetic_atom": 0}]}, "structure": {"cell": {"a": 5.598, "b": 9.743, "c": 13.489}, "sites": [["La", "8i", 0, 0, 0.3632], ["Fe", "4a", 0, 0, 0], ["Fe", "8e", 0.25, 0.25, 0], ["Fe", "8f", 0.25, 0.25, 0.25], ["Si", "16m", 0, 0.1504, 0.1325]], "relaxed_in": "r²SCAN", "starting_structure": "a guess, made by putting other elements into a known structure and scaling its cell"}, "ground_state": {"method": "r²SCAN", "program": "dft", "energy_above_hull_meV_per_atom": 127}, "notes_on_the_results": {"notes": ["By their coarse meshes of k-points, the list's energies can be several meV off.", "The polarisation is averaged over about 0.1 eV, and is negative since it favours the minority spin.", "Spins are parallel out to 2.81 Å, and opposed in all of the Fe2–Fe3 pairs at 3.37 Å and in all at 4.38 Å.", "This is the lowest state found from 32 collinear starts. The list's distances and energies, per Fe, are from rougher runs with fewer k-points, on one structure close to the final one. With the two compared states relaxed and with the full k-points, this state lies 37 meV per Fe below parallel spins. The list leaves out further states, from +9.6 up."]}}